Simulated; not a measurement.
{"formula": "NaNd2OsO6", "space_group": "P2_1/c", "property": "Mössbauer parameters", "of": {"nucleus": "189Os"}, "method": {"name": "r²SCAN", "program": "our DFT code", "known_error": "These runs use our DFT code's usual PAW data, as the ground state did."}, "notes": ["The parameters are for atoms at rest. Velocities are for the γ ray of 36.2 keV. The coupling is eQVzz, for the ground level's tabulated quadrupole moment Q of +860 mb (Stone, IAEA, INDC(NDS)-0833, 2021).", "The hyperfine field rests on the calculated magnetic order, leaves out its orbital and dipolar parts, which can be as large, and isn't given as a value. It has hardly been tested at this nucleus, and may be several times off.", "The isomer shift is against a source of ¹⁸⁹Ir, from the density at the nucleus by a straight line that is fitted to the measured shifts of 5 sites. So few sites, none of them in an alloy, make the known error itself unsure, and three of them are complex ions, which we calculated in salts of our own choice. We haven't compared this nucleus's calculated couplings with measured ones. Any hyperfine field from the 4f moments of Nd is left out.", "Spin–orbit coupling is left out, which can move the gradients at and beside Os. In our tests it moved some heavy elements' by next to nothing, and Bi's in Bi₂Se₃ by over half.", "The gradients are those of the magnetic state, whose order, uneven filling of the orbitals or slight distortion can give a site a gradient or an asymmetry that the structure's symmetry forbids.", "The gradient at Os depends on how its open d shell is filled, which spin–orbit coupling, left out here, can change. In our tests on four salts of Fe with nearly degenerate d orbitals, the splittings were mostly 1.6 to 3 times too large.", "The remaining notes are on the crystal's structure and ground state.", "Nd is calculated as trivalent, with its 4f electrons held in the core, so their moment and levels are left out. Its PAW file is pslibrary's, regenerated with an added f projector that was set by agreement with VASP.", "With spin–orbit coupling a gap in r²SCAN is usually too narrow, so it needn't be nearer the real one than the gap without.", "The ground state's values with spin–orbit coupling are our DFT code's without it, plus the changes that VASP finds in r²SCAN, since our DFT code can't add it with our PAW files that hold 4f electrons in the core.", "The magnetic orders were compared without spin–orbit coupling, which is strong on Os, and can change which is lowest.", "r²SCAN can choose the wrong magnetic order, or give one to a crystal that really has none."], "caution": "The crystal's structure or ground state is in some doubt; see the notes after the results.", "values": {"sites": {"Os": {"isomer_shift_mm_per_s": -0.18, "quadrupole_coupling_mm_per_s": 2.96, "Vzz_1e21_V_per_m2": 4.15, "asymmetry": 0.19, "Vzz_axis": "towards a neighbouring O", "contact_hyperfine_field_T": null}}}, "structure": {"cell": {"a": 5.52, "b": 5.935, "c": 9.6, "beta": 124.08}, "sites": [["Na", "2a", 0, 0, 0], ["Nd", "4e", 0.2259, 0.0716, 0.7471], ["Os", "2d", 0.5, 0, 0.5], ["O", "4e", 0.1564, 0.1742, 0.4486], ["O", "4e", 0.2678, 0.7189, 0.433], ["O", "4e", 0.3864, 0.0481, 0.2684]], "relaxed_in": "r²SCAN", "starting_structure": "a measured one from the Crystallography Open Database"}, "ground_state": {"method": "r²SCAN", "program": "our DFT code", "energy_above_hull_meV_per_atom": 0, "magnetic_order_without_4f_moments": "antiferromagnetic"}, "notes_on_the_results": {"notes": ["At Os the calculation gives a contact hyperfine field of size 104.3 T.", "By Löwdin's projections in our DFT code, Os's d orbitals hold 5.72 electrons, and dxy + dx²−y² − (dxz + dyz)/2 − dz² is 0.00, with z along the axis of Vzz. These counts move charge from anions to cations, so they compare only between sites with like neighbours, and to about 0.03 electron. A positive imbalance makes Vzz more positive, but uneven p orbitals, which aren't counted, often outweigh it.", "The remaining notes are on the crystal's structure and ground state.", "The ground state's band edges weren't searched for again with spin–orbit coupling, so its gap with that may be too wide.", "Without a U, the gap in r²SCAN of a compound with moments on an open d shell can be several times too narrow."]}, "run_times": {"this_property": ["Our DFT code, r²SCAN single point with electric field gradients (20 atoms, 160 k-points, spin-polarised): 5.7 min on 4 vCPUs (Intel Xeon).", "Our DFT code, r²SCAN single point (20 atoms, 160 k-points, spin-polarised): 42 s on 16 vCPUs (AMD EPYC).", "Together these used 34 vCPU-minutes."]}}